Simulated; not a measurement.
{"formula": "Sc6SbAs2S3", "space_group": "C2/m", "property": "Mössbauer parameters", "of": {"nucleus": "121Sb"}, "method": {"name": "r²SCAN", "program": "dft", "known_error": "In our tests its isomer shifts missed 16 measured ones by 0.5 mm/s on average, and its quadrupole couplings missed 83 measured ones of various elements, three of them Sb's, by 10% in the median."}, "notes": ["The parameters are for atoms at rest. Velocities are for the γ ray of 37.13 keV. The coupling is eQVzz, for the ground level's tabulated quadrupole moment Q of −543 mb (Stone, IAEA, INDC(NDS)-0833, 2021).", "The isomer shift is against InSb, from the density at the nucleus by a straight line that is fitted to the measured shifts of 16 sites. In our tests that line put InSb itself at +0.47 mm/s, and not at zero. How well it ranks similar crystals hasn't been tested.", "Spin–orbit coupling is left out, which can move the gradients at and beside Sb. In our tests it moved some heavy elements' by next to nothing, and Bi's in Bi₂Se₃ by over half."], "values": {"sites": {"Sb": {"isomer_shift_mm_per_s": 1.43, "quadrupole_coupling_mm_per_s": -1.14, "Vzz_1e21_V_per_m2": 2.6, "asymmetry": 0.08, "Vzz_axis": "along b"}}}, "structure": {"cell": {"a": 16.702, "b": 3.821, "c": 7.686, "beta": 103.18}, "sites": [["Sc", "4i", 0.168, 0, 0.5833], ["Sc", "4i", 0.1739, 0, 0.0893], ["Sc", "4i", 0.5002, 0, 0.2725], ["Sb", "2a", 0, 0, 0], ["As", "4i", 0.3331, 0, 0.6661], ["S", "2c", 0, 0, 0.5], ["S", "4i", 0.3343, 0, 0.1677]], "relaxed_in": "r²SCAN", "starting_structure": "a calculated one from the Alexandria database"}, "ground_state": {"method": "r²SCAN", "program": "dft", "energy_above_hull_meV_per_atom": 44, "magnetic_order": "none"}, "notes_on_the_results": {"notes": ["By Löwdin's projections, Sb's valence shell holds 1.56 s and 4.07 p electrons, of which the p orbital along the axis of Vzz holds 1.33 electrons, and the two across it 1.37 each on average. These counts move charge from anions to cations, so they compare only between sites with like neighbours, and to about 0.03 electron. In our tests an imbalance of under 0.2 electron followed the gradient poorly. In a few test crystals an s electron was worth about −19 mm/s of shift, and a p electron +1."]}, "run_times": {"this_property": ["r²SCAN single point with electric field gradients, 2 runs (12 atoms): 15 s (450 k-points) and 38 s (972 k-points) on 16 vCPUs (AMD EPYC).", "r²SCAN single point (12 atoms, 450 k-points): 21 s on 16 vCPUs (AMD EPYC).", "Together these used 20 vCPU-minutes."]}}